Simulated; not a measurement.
{"formula": "K5Tl3O", "space_group": "Cmcm", "property": "orbital make-up of the electronic states", "method": {"name": "r²SCAN, with Löwdin's projections of the states", "program": "our DFT code", "known_error": "In our tests on 61 crystals, our DFT code and VASP agreed within 0.05 eV on a centre and 1 point on a share nine times in ten, but another choice of orbitals often changes a share by 10 to 60% of itself, and typically moves a centre by 0.1 eV, or by 0.3 for an early metal's d and 0.7 for a metal's p."}, "notes": ["Our DFT code projects the states on free atoms' orbitals, made orthogonal by Löwdin's method, and our own script averages over energy, so counts and shares are approximate.", "A shell's centre is the mean energy of the middle 80% of its filled states, over all its element's atoms, and its marks are the means around their 10% and 90% points. Its count includes its share of the bonds, so a formally empty shell has one too.", "What a shell has below the lowest energy that is counted, as in the 2s bands of N, O and F, is left out, so its count can be short.", "Energies are from the valence-band top, and states are counted down to −12 eV, or −17 for K 3p and Tl 6s. A shell may have gaps between its marks, so its centre is a mean and needn't be a level. Weight in a distant band can pull a mark far out, and the centre too.", "The shares of the highest filled and the lowest empty state are means over any states that are degenerate with them. Those within 0.3 eV can differ, since a flatter band nearby can outweigh that state.", "The rest of the states lies in shells that aren't named, such as most elements' outer s, or in no orbital, as between the atoms. Most metals' empty p shells aren't projected on, so their neighbours' counts and shares take in part of that weight.", "These states are calculated without spin–orbit coupling, which would split Tl 6p, and could mix or swap the make-up of the band edges.", "The remaining notes are on the crystal's structure and ground state.", "The ground state's band edges weren't searched for again with spin–orbit coupling, so its gap with that may be too wide. The ground state's two gaps alone don't show whether spin–orbit coupling has inverted the bands."], "caution": "The crystal's structure or ground state is in some doubt; see the notes after the results.", "structure": {"cell": {"a": 8.339, "b": 32.908, "c": 8.823}, "sites": [["K", "8f", 0, 0.0499, 0.0344], ["K", "8f", 0, 0.1803, 0.0337], ["K", "8g", 0.2004, 0.4933, 0.25], ["K", "8g", 0.2222, 0.7669, 0.25], ["K", "8g", 0.2542, 0.8714, 0.25], ["Tl", "8f", 0, 0.3157, 0.5579], ["Tl", "8f", 0, 0.4231, 0.539], ["Tl", "8g", 0.2131, 0.6258, 0.25], ["O", "4c", 0, 0.8241, 0.25], ["O", "4c", 0, 0.9895, 0.25]], "relaxed_in": "r²SCAN", "starting_structure": "a measured one from the Crystallography Open Database"}, "values": {"filled_shells": {"K 3p": {"electrons_per_atom": 5.9, "centre_eV": -15.24, "lower_mark_eV": -15.5, "upper_mark_eV": -14.9}, "Tl 6s": {"electrons_per_atom": 1.5, "centre_eV": -5.82, "lower_mark_eV": -8.5, "upper_mark_eV": -3.6}, "Tl 6p": {"electrons_per_atom": 2.0, "centre_eV": -1.35, "lower_mark_eV": -6.3, "upper_mark_eV": -0.3}, "O 2p": {"electrons_per_atom": 5.4, "centre_eV": -1.71, "lower_mark_eV": -1.9, "upper_mark_eV": -1.4}}, "shares_within_0.3_eV_of_the_valence_band_top_percent": {"Tl 6p": 84, "Tl 6s": 7, "O 2p": 1, "the rest": 8}, "shares_within_0.3_eV_of_the_conduction_band_bottom_percent": {"Tl 6p": 57, "Tl 6s": 12, "O 2p": 2, "the rest": 30}, "shares_of_the_highest_filled_state_percent": {"Tl 6p": 88, "Tl 6s": 7, "the rest": 5}, "shares_of_the_lowest_empty_state_percent": {"Tl 6p": 49, "Tl 6s": 14, "O 2p": 1, "the rest": 36}}, "ground_state": {"method": "r²SCAN", "program": "our DFT code", "energy_above_hull_meV_per_atom": 0, "magnetic_order": "none"}, "notes_on_the_results": {"notes": ["The highest energy at which K 3p holds most of the states is −14.42 eV, and the next band begins 2.35 eV above that.", "The remaining notes are on the crystal's structure and ground state.", "In r²SCAN, a gap as narrow as this crystal's is often half the real one, or less."]}, "run_times": {"this_property": ["Our DFT code, r²SCAN single point with density of states (36 atoms, 4×4×4 k-mesh, 7×7×7 k-mesh for the density of states): 4.3 min on 16 vCPUs (AMD EPYC)."]}}